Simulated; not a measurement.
{"formula": "Rb2ZrCl2F4", "space_group": "C2/m", "property": "effective masses", "method": {"name": "r²SCAN without spin–orbit coupling or phonons, as the bare bands' conductivity masses, averaged over each edge's carriers at 300 K", "program": "The DFT code and BoltzTraP2 26.3.1"}, "notes": ["A carrier's mass is the harmonic mean over directions.", "The distance to the next band is the least at one k-point, among the states within 0.1 eV of the edge.", "A density-of-states mass gives the effective density of states at 300 K, and can lie under the conductivity mass where a band isn't parabolic.", "Values are capped at 50 mₑ. A heavier mass is only rough, and the interpolation's noise can make it far too light.", "Coordinates of k are in the reciprocal axes of the conventional cell.", "The remaining notes are on the crystal's structure and ground state.", "The gap of a halide in r²SCAN is typically 25 to 35% too narrow, by our tests."], "caution": "Some of these results are doubtful; see the notes after them.", "values": {"electron_mass_mₑ": 12, "electron_masses_by_direction_mₑ": {"at 9° from [10−1]": 7.2, "at 31° from the normal to the ab plane": 16, "along b": 23}, "electron_density_of_states_mass_mₑ": 8.8, "effective_density_of_conduction_states_at_300_K_per_cm3": 6.6e+20, "conduction_bottom_at": "Γ", "distance_to_the_next_conduction_band_eV": 0.02, "hole_mass_mₑ": 8.6, "hole_masses_by_direction_mₑ": {"along b": 3.1, "at 31° from c": "over 50", "at 11° from [101]": "over 50"}, "hole_density_of_states_mass_mₑ": 14, "effective_density_of_valence_states_at_300_K_per_cm3": 1.4e+21, "valence_top_at": "zone-boundary point k = (1, 0, 0)", "distance_to_the_next_valence_band_eV": 0.0}, "structure": {"cell": {"a": 12.402, "b": 6.302, "c": 5.207, "beta": 93.78}, "sites": [["Rb", "4i", 0.3623, 0, 0.3505], ["Zr", "2a", 0, 0, 0], ["Cl", "4i", 0.1858, 0, 0.8244], ["F", "8j", 0.0478, 0.2309, 0.2443]], "relaxed_in": "r²SCAN", "starting_structure": "a calculated one from the Alexandria database"}, "ground_state": {"method": "r²SCAN", "program": "dft", "energy_above_hull_meV_per_atom": 40, "magnetic_order": "none"}, "notes_on_the_results": {"notes": ["Holes, whose edge lies at the zone-boundary point k = (1, 0, 0): 3.11 mₑ along b, 61 at 31° from c and 100 at 11° from [101], with a harmonic mean of 8.64. Their density-of-states mass, with all bands and valleys, is 14.3 mₑ. At the edge's own wavevector, the next band lies 0.15 eV lower. Among the states within 0.1 eV of the edge, that vertical distance falls to zero.", "HSE06 puts the valence top at Γ, so the holes' masses may differ from these."], "on_the_method": {"known_error": "We have no test on bands as narrow as its electrons' and holes', whose masses depend strongly on the functional, and whose real carriers often hop as small polarons."}}, "run_times": {"this_property": ["r²SCAN single point with band energies, 3 runs (9 atoms, 48 k-points): from 9 s (bands at 1 k-point) to 16 s (bands at 105 k-points) on 4 vCPUs (Intel Xeon), summing to 38 s.", "r²SCAN single point with band energies, 3 runs (9 atoms, 48 k-points): from 6 s (bands at 320 k-points) to 16 s (bands at 298 k-points) on 16 vCPUs, summing to 37 s.", "BoltzTraP2, band interpolation and Boltzmann transport (9 atoms, 6 bands, 441 irreducible k-points): 6 s on 4 vCPUs (Intel Xeon).", "Together these used 13 vCPU-minutes."]}}